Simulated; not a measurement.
{"formula": "Pd4SbAs", "space_group": "Cmc2_1", "property": "relaxed structure and formation energy", "method": {"name": "r²SCAN", "program": "dft", "known_error": "On compounds other than oxides and halides in our tests, it missed measured formation enthalpies by 0.06 eV per atom and volumes by 1.6% on average. Its competing phases and elements may have used any of our builds. Put on one zero, their energies agreed within 0.13 meV per atom in nine of ten, but about one magnetic run in fifty ended in another state."}, "notes": ["A learned potential took the relaxation's first steps, and DFT finished it. No distortion of lower symmetry was looked for, except any that an order of spins or orbitals brings, so the crystal may be unstable against one.", "The values with spin–orbit coupling rest on a further run, with no atom moved. All the others leave it out.", "The hull is built from a list of measured and predicted phases of these elements, in the same method. Most of those were relaxed by a learned potential and then loosely by DFT, which in a few left the potential's cell as it was.", "In our tests the cohesive energies of 22 transition metals missed by 0.4 eV per atom on average, and a compound carries its elements' errors in proportion.", "The states at the Fermi level are averaged over about 0.1 eV.", "A label such as Pd1 counts that element's sites, in the structure's order.", "The formation energy is relative to fcc Pd (ferromagnetic in r²SCAN, unlike the real metal; the moments lower that metal by about 10 meV per Pd atom), rhombohedral Sb and black As (not its usual form)."], "values": {"formation_energy_eV_per_atom": -0.387, "energy_above_hull_meV_per_atom": 31, "cohesive_energy_eV_per_atom": 4.02, "band_gap_eV": 0.0, "states_at_fermi_level_per_eV_per_atom": 0.27, "unenhanced_sommerfeld_coefficient_mJ_per_K2_per_mol_of_atoms": 0.63, "density_g_per_cm3": 10.39, "volume_Å3_per_atom": 16.57, "magnetic_order": "none", "formation_energy_with_spin_orbit_eV_per_atom": -0.38, "band_gap_with_spin_orbit_eV": 0.0, "states_at_fermi_level_with_spin_orbit_per_eV_per_atom": 0.27, "dimensions_of_bonding": 3, "is_polar": true, "nearest_neighbours_Å": {"Pd–As": 2.54, "Pd–Sb": 2.62}, "neighbours": {"Pd1": "4 Sb (2 at 2.70 and 2 at 2.73 Å) and 6 Pd (2 at 2.88, 2 at 2.92 and 2 at 3.07 Å)", "Pd2": "3 As (1 at 2.60 and 2 at 2.75 Å), 2 Sb at 2.73 Å and 7 Pd (1 at 2.76, 4 at 2.96 and 2 at 3.33 Å)", "Pd3": "3 As (2 at 2.54 and 1 at 2.62 Å), 1 Sb at 2.69 Å and 6 Pd at 2.76 to 2.96 Å", "Pd4": "2 Sb at 2.62 and 2.77 Å, 2 As at 2.70 Å and 9 Pd at 2.86 to 3.33 Å", "Sb": "9 Pd at 2.62 to 2.77 Å", "As": "8 Pd at 2.54 to 2.75 Å"}, "shortest_distances_of_other_pairs_Å": {"Sb–Sb": 3.33}, "lowest_mixture_of_other_formulas": [{"formula": "Pd8Sb3", "space_group": "R-3c", "share_of_atoms": 0.564, "formation_energy_eV_per_atom": -0.45, "structure_is_from": "the Materials Project"}, {"formula": "Pd16SbAs5", "space_group": "P-1", "share_of_atoms": 0.282, "formation_energy_eV_per_atom": -0.391}, {"formula": "PdAs2", "space_group": "Pa-3", "share_of_atoms": 0.154, "formation_energy_eV_per_atom": -0.345, "structure_is_from": "the Materials Project"}], "energy_above_that_mixture_meV_per_atom": 31}, "structure": {"cell": {"a": 3.33, "b": 17.499, "c": 6.825}, "sites": [["Pd", "4a", 0, 0.0382, 0], ["Pd", "4a", 0, 0.1781, 0.4019], ["Pd", "4a", 0, 0.3258, 0.5434], ["Pd", "4a", 0, 0.4093, 0.1827], ["Sb", "4a", 0, 0.4402, 0.8069], ["As", "4a", 0, 0.2065, 0.7756]], "relaxed_in": "r²SCAN", "before_relaxation": {"source": "a calculated one from the Open Quantum Materials Database", "space_group": "Cmc2_1", "cell": {"a": 3.33, "b": 17.648, "c": 6.9}, "sites": [["Pd", "4a", 0, 0.0386, 0], ["Pd", "4a", 0, 0.1779, 0.4041], ["Pd", "4a", 0, 0.3256, 0.5452], ["Pd", "4a", 0, 0.4095, 0.1829], ["Sb", "4a", 0, 0.4402, 0.8075], ["As", "4a", 0, 0.2065, 0.7755]]}}, "notes_on_the_results": {"notes": ["Through their 3 As, Pd2 and Pd3 each share a face with 1 Pd, an edge with 1 Pd, and corners with 16 Pd (Pd–As–Pd 67 to 175°). Through its 2 As, Pd4 shares edges with 2 Pd, and corners with 10 Pd (Pd–As–Pd 68 to 175°). That count leaves out Sb.", "Another structure of this formula, one from OQMD in space group Cmc2_1 too but with its atoms arranged differently, lies 30 meV per atom below the crystal. That structure has a formation energy of −0.417 eV per atom and 16.7 Å³ per atom, and is listed with 12 atoms in its primitive cell. On its own mesh of k-points, that structure's gap is zero in r²SCAN.", "No lower state came from starting with parallel spins.", "Its electrons could fill whole bands, but these overlap the next by at least 0.73 eV."]}, "run_times": {"relaxation_and_ground_state": ["The learned potential PET-MAD, first guess at the structure, which DFT may not use (12 atoms): 12 s on 4 vCPUs (AMD EPYC).", "r²SCAN single point, 3 runs (12 atoms): from 26 s (225 k-points, light settings) to 86 s (450 k-points) on 4 vCPUs (Intel Xeon), summing to 2.4 min.", "r²SCAN single point, 2 runs (12 atoms, 225 k-points, spin-polarised, light settings): 12 to 25 s each on 16 vCPUs (Intel Xeon).", "r²SCAN relaxation (12 atoms, 240 k-points, 6 steps): 29 s on 16 vCPUs (Intel Xeon).", "r²SCAN single point with band energies, 2 runs (12 atoms, 240 k-points): 26 s (bands at 209 k-points) and 70 s (bands at 673 k-points) on 16 vCPUs (Intel Xeon).", "r²SCAN single point with band energies, 2 runs (12 atoms, 240 k-points): 56 s (bands at 25 k-points) and 58 s (bands at 45 k-points) on 4 vCPUs (Intel Xeon).", "r²SCAN single point with density of states (12 atoms, 135 k-points, 1,080-point k-mesh for the density of states): 15 s on 16 vCPUs (Intel Xeon).", "r²SCAN+SOC single point with density of states (12 atoms, 135 k-points, 1,080-point k-mesh for the density of states): 65 s on 16 vCPUs (Intel Xeon).", "Together these used 82 vCPU-minutes."]}}